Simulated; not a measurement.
{"formula": "Y2PdZn4Ga3", "space_group": "P-4m2", "property": "optical response and colour of a metal", "method": {"name": "r²SCAN", "program": "dft", "known_error": "In our tests on 21 metals, its reflectance near 633 nm missed the measured one by 4 percentage points in the median, but by 19 to 28 in copper, TiN and AuAl₂, and in an earlier test by 38 in VN."}, "notes": ["The spectrum is that of independent particles, without local fields or spin–orbit coupling. The free electrons' damping isn't calculated, but taken as 0.1 eV. The transitions between bands are smeared by 0.1 eV, and their lifetimes, which would smooth peaks and dips, are left out.", "A reflectance is a flat surface's at normal incidence, and the colour is that of its mirror reflection in daylight. They and ε are means over polarisations. The film is free-standing and has that mean ε, and the sunlight is AM1.5G. The sphere is far smaller than the wavelength, and a value for a range is a mean over photon energy. The dip is the lowest clear local minimum from 390 to 750 nm, and its place is only rough.", "The lowest plasmon is taken as the first energy at which ε₁ rises through zero with an ε₂ under 2, or under 5 if that zero is sharp. The strongest peak of energy loss can lie far higher. Over 8 eV ε₁ often grazes zero, so the plasmon can be many eV wide, and another zero could have counted. Its energy hasn't been tested against measurement."], "values": {"unscreened_plasma_energy_of_free_electrons_eV": 5.09, "least_unscreened_plasma_energy_over_polarisations_eV": 4.98, "polarisation_of_plasmon_and_onset": "none, as they are those of the mean ε", "lowest_plasmon_eV": 13.8, "interband_onset_eV": null, "reflectance_percent": {"450 nm": 47, "550 nm": 50, "633 nm": 55, "650 nm": 57}, "permittivity_at_633_nm": {"ε1": -4.2, "ε2": 15}, "dip_in_reflectance": {"wavelength_nm": 410, "reflectance_percent": 46}, "interband_ε2": {"0.5 eV": 82, "0.75 eV": 39, "1 eV": 24, "1.25 eV": 23, "1.5 eV": 20, "2 eV": 14, "3 eV": 13, "5 eV": 8.1}, "plasmonic_quality_−ε1/ε2_at_633_nm": 0.28, "colour_CIELAB": {"L*": 76, "a*": 3, "b*": 3, "C*": 4}, "sunlight_absorbed_by_an_opaque_piece_percent": 38, "daylight_through_a_10_nm_film_percent": 31, "width_of_hyperbolic_range_eV": 0.0, "absorption_of_a_small_sphere_in_water_um2_per_um3": {"400 to 700 nm": 18, "700 to 1350 nm": 5.6}, "mean_interband_ε2_from_800_to_2500_nm": 33}, "structure": {"cell": {"a": 4.111, "c": 10.603}, "sites": [["Y", "2g", 0, 0.5, 0.2505], ["Pd", "1a", 0, 0, 0], ["Zn", "1c", 0.5, 0.5, 0.5], ["Zn", "1d", 0, 0, 0.5], ["Zn", "2g", 0, 0.5, 0.863], ["Ga", "1b", 0.5, 0.5, 0], ["Ga", "2g", 0, 0.5, 0.6375]], "relaxed_in": "r²SCAN", "starting_structure": "a calculated one from the Alexandria database"}, "ground_state": {"method": "r²SCAN", "program": "dft", "energy_above_hull_meV_per_atom": 53, "magnetic_order": "none"}, "notes_on_the_results": {"notes": ["The free electrons' plasma energy is 5.09 eV (5.1 across c and 5.0 along c). The mean ε₁ first rises through zero at 2.93 eV, but with an ε₂ of 13 that is too damped to count as a plasmon. The lowest zero that is sharp, or has little loss, is the plasmon at 13.80 eV.", "The mean ε₂ of the transitions between bands is already over 1 at 0.3 eV, the lowest energy that is looked at, so no onset is given. A clear window, in which it stays under 1 just above the plasmon, is looked for only where the plasmon lies under 5 eV.", "At 633 nm, depending on the polarisation, it reflects 57% across c and 51% along c, a contrast of 6 points.", "The absorption of a small sphere of it in water has no strong, clear peak between 0.5 and 5 eV, but rises to 65 μm² per μm³ by 5 eV. The sphere's plasmon needs ε₁ near −3.5 and a small ε₂.", "From 2.89 eV to 3.40 eV, ε₁ is negative for one polarisation and positive for another, and that is the widest of several such stretches. But to count as hyperbolic it has to be larger in size than ε₂ in both, and no such range is 0.05 eV wide. Within that stretch it comes nearest at 3.04 eV, where ε is 0.87 + 13i across c and −1.0 + 13i along c."]}, "run_times": {"this_property": ["r²SCAN single point with independent-particle optics (10 atoms, 324 k-points, 162-point k-mesh for the optics, 134 bands, k·p interpolation between the k-points): 1.9 min on 4 vCPUs (Intel Xeon)."]}}